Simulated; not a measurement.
{"formula": "WNiIr2", "space_group": "Pmmm", "property": "Bader charges", "method": {"name": "r²SCAN, with Bader's analysis of the density", "program": "our DFT code", "known_error": "In our tests on over 100 crystals, our DFT code's and VASP's mean charges of an element differed by 0.01 e in the median, and by about 0.3 e at most, in perchlorates, where our DFT code's match a calculation with all the electrons."}, "notes": ["A Bader charge is not an oxidation state: in a salt it's usually smaller, and in an alloy it also counts how the atoms share the space.", "Our own script averages the atoms' charges, and gives any maximum of the density on a bond between two like atoms of a non-metal or metalloid to those atoms.", "Electrons between the atoms, as in an electride, count as an atom's unless the density has a maximum there.", "The values leave out spin–orbit coupling."], "caution": "The crystal's structure or ground state is in some doubt; see the notes after the results.", "structure": {"cell": {"a": 2.738, "b": 3.691, "c": 5.438}, "sites": [["W", "1a", 0, 0, 0], ["Ni", "1c", 0, 0, 0.5], ["Ir", "2t", 0.5, 0.5, 0.2607]], "relaxed_in": "r²SCAN", "starting_structure": "a calculated one from the Alexandria database"}, "values": {"mean_charges_e": {"W": 1.12, "Ni": 0.18, "Ir": -0.65}, "mean_basin_volumes_Å3": {"W": 12.5, "Ni": 10.1, "Ir": 16.2}}, "ground_state": {"method": "r²SCAN", "program": "our DFT code", "energy_above_hull_meV_per_atom": 101, "magnetic_order": "ferromagnetic", "kind_of_order_is_decided_in_this_method": false}, "notes_on_the_results": {"notes": ["The remaining notes are on the crystal's structure and ground state.", "The crystal lies 101 meV per atom above another structure of this formula, one from our own calculations in space group Pmmn.", "The magnetic order is undecided, since the lowest states are too close to rank with confidence. DFT often gives a metal weak moments that the real one lacks, so this one's may not be real.", "Spin–orbit coupling takes the ground state's largest spin moment from 0.36 to 0.17 μB."]}, "run_times": {"this_property": ["Our DFT code, r²SCAN single point with Bader charges (4 atoms, 3,900 k-points, spin-polarised): 41 s on 16 vCPUs (Intel Xeon)."]}}